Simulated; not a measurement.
{"formula": "Rb8In11", "space_group": "R-3c", "property": "electric field gradients and quadrupole couplings", "method": {"name": "r²SCAN", "program": "dft", "known_error": "In our tests on 74 crystals, none a known magnet or with a U, 83 quadrupole couplings lay typically 10% from the measured ones, but small ones can be far off, and in four salts with nearly degenerate d orbitals Fe's Mössbauer splittings were mostly 1.6 to 3 times too large."}, "notes": ["The gradients are for atoms at rest. Vzz is the tensor's principal value of largest size. A coupling is the size of eQVzz/h, for the isotope's tabulated quadrupole moment Q (Stone, IAEA, INDC(NDS)-0833, 2021). A site's number counts its element's sites in the structure's order.", "Spin–orbit coupling is left out, which can move the gradients at and beside In. In our tests it moved some heavy elements' by next to nothing, and Bi's in Bi₂Se₃ by over half.", "The gradients are those of the magnetic state, whose order, uneven filling of the orbitals or slight distortion can give a site a gradient or an asymmetry that the structure's symmetry forbids. Where it makes a site's atoms differ, the largest is given. An NQR line leaves out the hyperfine field of that order, which would split it."], "caution": "The crystal's structure or ground state is in some doubt; see the notes after the results.", "values": {"sites": {"Rb1": {"Vzz_1e21_V_per_m2": 4.63, "asymmetry": 0.0, "isotope": "87Rb", "quadrupole_coupling_size_MHz": 15.0, "highest_NQR_line_MHz": 7.48}, "Rb2": {"Vzz_1e21_V_per_m2": 3.45, "asymmetry": 0.77, "isotope": "87Rb", "quadrupole_coupling_size_MHz": 11.1, "highest_NQR_line_MHz": 6.09}, "In1": {"Vzz_1e21_V_per_m2": -1.58, "asymmetry": 0.0, "Vzz_axis": "along c", "isotope": "115In", "quadrupole_coupling_size_MHz": 29.4, "highest_NQR_line_MHz": 4.9}, "In2": {"Vzz_1e21_V_per_m2": 8.48, "asymmetry": 0.72, "Vzz_axis": "at right angles to c", "isotope": "115In", "quadrupole_coupling_size_MHz": 158, "highest_NQR_line_MHz": 25.2}, "In3": {"Vzz_1e21_V_per_m2": -7.25, "asymmetry": 0.77, "Vzz_axis": "at 33° to its shortest bond (to In)", "isotope": "115In", "quadrupole_coupling_size_MHz": 135, "highest_NQR_line_MHz": 21.4}}}, "structure": {"cell": {"a": 10.339, "c": 52.583}, "sites": [["Rb", "12c", 0, 0, 0.0792], ["Rb", "36f", 0.0323, 0.4005, 0.3115], ["In", "12c", 0, 0, 0.2019], ["In", "18e", 0.2017, 0, 0.25], ["In", "36f", 0.0069, 0.2833, 0.7205]], "relaxed_in": "r²SCAN", "starting_structure": "a calculated one from the Materials Project"}, "ground_state": {"method": "r²SCAN", "program": "dft", "energy_above_hull_meV_per_atom": 0, "magnetic_order": "ferromagnetic", "kind_of_order_is_decided_in_this_method": false}, "notes_on_the_results": {"notes": ["By Löwdin's projections, In1's p orbital along the axis of Vzz holds 0.81 electrons, and the two across it 0.68 each on average; In2's p orbital along the axis of Vzz holds 0.68 electrons, and the two across it 0.68 each on average; In3's p orbital along the axis of Vzz holds 0.85 electrons, and the two across it 0.67 each on average. These counts move charge from anions to cations, so they compare only between sites with like neighbours, and to about 0.03 electron. In our tests an imbalance of under 0.2 electron followed the gradient poorly.", "At Rb1 and Rb2, a coarser mesh of k-points may change the gradient by up to a quarter, or by 0.04 × 10²¹ V/m² where it is small.", "The remaining notes are on the crystal's structure and ground state.", "The magnetic order is undecided, since the lowest states are too close to rank with confidence. DFT often gives a metal weak moments that the real one lacks, so this one's may not be real.", "The ground state's Fermi level lies about 0.5 eV above a gap of about 0.3 eV, with 2 electrons between them for every 38 atoms."]}, "run_times": {"this_property": ["r²SCAN single point with electric field gradients, 2 runs (38 atoms, spin-polarised): 80 s (32 k-points) and 2.4 min (64 k-points) on 16 vCPUs (AMD EPYC).", "r²SCAN single point (38 atoms, 64 k-points, spin-polarised): 2.1 min on 16 vCPUs (AMD EPYC).", "Together these used 94 vCPU-minutes."]}}